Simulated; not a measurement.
{"formula": "BiIn3S6", "space_group": "P2_1/m", "property": "orbital make-up of the electronic states", "method": {"name": "r²SCAN+rVV10, with Löwdin's projections of the states", "program": "our DFT code", "known_error": "In our tests on 61 crystals, our DFT code and VASP agreed within 0.05 eV on a centre and 1 point on a share nine times in ten, but another choice of orbitals often changes a share by 10 to 60% of itself, and typically moves a centre by 0.1 eV, or by 0.3 for an early metal's d and 0.7 for a metal's p."}, "notes": ["Our DFT code projects the states on free atoms' orbitals, made orthogonal by Löwdin's method, and our own script averages over energy, so counts and shares are approximate.", "A shell's centre is the mean energy of the middle 80% of its filled states, over all its element's atoms, and its marks are the means around their 10% and 90% points. Its count includes its share of the bonds, so a formally empty shell has one too.", "Energies are from the valence-band top, and states are counted down to −17 eV. A shell may have gaps between its marks, so its centre is a mean and needn't be a level. Weight in a distant band can pull a mark far out, and the centre too.", "The shares of the highest filled and the lowest empty state are means over any states that are degenerate with them. Those within 0.3 eV can differ, since a flatter band nearby can outweigh that state.", "The rest of the states lies in shells that aren't named, such as most elements' outer s, or in no orbital, as between the atoms.", "These states are calculated without spin–orbit coupling, which would split Bi 6p and In 5p.", "The remaining notes are on the crystal's structure and ground state.", "Without spin–orbit coupling, the gap in r²SCAN+rVV10 of a compound of Pb, Bi or Po can be far wider than the real one, as it is in PbTe and Bi₂Te₃.", "With spin–orbit coupling a gap in r²SCAN+rVV10 is usually too narrow, so it needn't be nearer the real one than the gap without."], "structure": {"cell": {"a": 10.711, "b": 3.871, "c": 12.467, "beta": 116.85}, "sites": [["Bi", "2e", 0.1005, 0.25, 0.4105], ["In", "2e", 0.2779, 0.25, 0.7888], ["In", "2e", 0.47, 0.25, 0.3623], ["In", "2e", 0.8804, 0.25, 0.034], ["S", "2e", 0.0271, 0.25, 0.7631], ["S", "2e", 0.1517, 0.25, 0.1071], ["S", "2e", 0.4869, 0.25, 0.7482], ["S", "2e", 0.6607, 0.25, 0.5795], ["S", "2e", 0.6634, 0.25, 0.0648], ["S", "2e", 0.8496, 0.25, 0.4054]], "relaxed_in": "r²SCAN+rVV10", "starting_structure": "a calculated one from the Alexandria database"}, "values": {"filled_shells": {"Bi 6s": {"electrons_per_atom": 1.9, "centre_eV": -9.82, "lower_mark_eV": -13.6, "upper_mark_eV": -3.0}, "Bi 6p": {"electrons_per_atom": 2.1, "centre_eV": null, "lower_mark_eV": null, "upper_mark_eV": -1.5}, "In 5s": {"electrons_per_atom": 0.9, "centre_eV": -5.82, "lower_mark_eV": -12.5, "upper_mark_eV": -3.3}, "In 5p": {"electrons_per_atom": 1.5, "centre_eV": null, "lower_mark_eV": null, "upper_mark_eV": -1.5}, "S 3p": {"electrons_per_atom": 4.6, "centre_eV": -2.16, "lower_mark_eV": -4.9, "upper_mark_eV": -0.5}}, "shares_within_0.3_eV_of_the_valence_band_top_percent": {"S 3p": 92, "Bi 6s": 2, "In 5p": 1, "Bi 6p": 1, "the rest": 3}, "shares_within_0.3_eV_of_the_conduction_band_bottom_percent": {"In 5s": 29, "S 3p": 29, "Bi 6p": 22, "In 5p": 8, "Bi 6s": 1, "the rest": 11}, "shares_of_the_highest_filled_state_percent": {"S 3p": 91, "Bi 6s": 3, "Bi 6p": 2, "In 5p": 1, "the rest": 3}, "shares_of_the_lowest_empty_state_percent": {"In 5s": 30, "S 3p": 24, "Bi 6p": 21, "In 5p": 8, "Bi 6s": 1, "the rest": 16}}, "ground_state": {"method": "r²SCAN+rVV10", "program": "our DFT code", "energy_above_hull_meV_per_atom": 25, "magnetic_order": "none"}, "notes_on_the_results": {"notes": ["Part of Bi 6p lies far down, among the s bands, which pull its lower mark down to −11.9 eV, and can pull its centre too, which comes out at −4.20 eV, so neither is given as a value.", "Part of In 5p lies far down, among the s bands, which pull its lower mark down to −12.8 eV, and can pull its centre too, which comes out at −5.83 eV, so neither is given as a value."]}, "run_times": {"this_property": ["Our DFT code, r²SCAN+rVV10 single point with density of states (20 atoms, 63 k-points, 420-point k-mesh for the density of states): 67 s on 16 vCPUs (Intel Xeon)."]}}